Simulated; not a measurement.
{"formula": "W11MoO36", "space_group": "Pmmm", "property": "electric field gradients and quadrupole couplings", "method": {"name": "r²SCAN", "program": "dft", "known_error": "In our tests on 74 crystals, 83 quadrupole couplings of various elements lay typically 10% from the measured ones, and within 25% four times in five, though small ones can be far off."}, "notes": ["The gradients are for atoms at rest. Vzz is the tensor's principal value of largest size. A coupling is the size of eQVzz/h, for the isotope's tabulated quadrupole moment Q (Stone, IAEA, INDC(NDS)-0833, 2021). A site's number counts its element's sites in the structure's order.", "Spin–orbit coupling is left out, which can move the gradients at and beside W. In our tests it moved some heavy elements' by next to nothing, and Bi's in Bi₂Se₃ by over half.", "We haven't compared a gradient at W1, W2, W3 and W4 with measurement, so the known error doesn't cover it."], "caution": "Some of these results are doubtful; see the notes after them.", "structure": {"cell": {"a": 3.796, "b": 7.382, "c": 25.565}, "sites": [["W", "1a", 0, 0, 0], ["W", "2r", 0, 0.5, 0.2501], ["W", "4u", 0, 0.2501, 0.3751], ["W", "4u", 0, 0.25, 0.125], ["Mo", "1c", 0, 0, 0.5], ["O", "1b", 0.5, 0, 0], ["O", "1d", 0.5, 0, 0.5], ["O", "2q", 0, 0, 0.1429], ["O", "2q", 0, 0, 0.3572], ["O", "2r", 0, 0.5, 0.1071], ["O", "2r", 0, 0.5, 0.3931], ["O", "2t", 0.5, 0.5, 0.2501], ["O", "4u", 0, 0.1779, 0.4464], ["O", "4u", 0, 0.1787, 0.0536], ["O", "4u", 0, 0.3214, 0.1965], ["O", "4u", 0, 0.3212, 0.3036], ["O", "4v", 0.5, 0.2501, 0.3752], ["O", "4v", 0.5, 0.25, 0.125]], "relaxed_in": "r²SCAN", "starting_structure": "a calculated one from the Materials Project"}, "values": {"sites": {"W1": {"Vzz_1e21_V_per_m2": -9.0, "asymmetry": 0.99}, "W2": {"Vzz_1e21_V_per_m2": -8.93, "asymmetry": 0.99}, "W3": {"Vzz_1e21_V_per_m2": -9.18, "asymmetry": 0.98}, "W4": {"Vzz_1e21_V_per_m2": -9.01, "asymmetry": 0.99}, "Mo": {"Vzz_1e21_V_per_m2": -4.16, "asymmetry": 0.62, "isotope": "95Mo", "quadrupole_coupling_size_MHz": 2.21, "highest_NQR_line_MHz": 0.623}, "O1": {"Vzz_1e21_V_per_m2": 3.26, "asymmetry": 0.15, "Vzz_axis": "along a (towards a neighbouring W)", "isotope": "17O", "quadrupole_coupling_size_MHz": 2.02, "highest_NQR_line_MHz": 0.604}, "O2": {"Vzz_1e21_V_per_m2": 2.67, "asymmetry": 0.24, "Vzz_axis": "along a (towards a neighbouring Mo)", "isotope": "17O", "quadrupole_coupling_size_MHz": 1.65, "highest_NQR_line_MHz": 0.49}, "O3": {"Vzz_1e21_V_per_m2": 2.88, "asymmetry": 0.39, "Vzz_axis": "along b", "isotope": "17O", "quadrupole_coupling_size_MHz": 1.78, "highest_NQR_line_MHz": 0.52}, "O4": {"Vzz_1e21_V_per_m2": 2.82, "asymmetry": 0.47, "Vzz_axis": "along b", "isotope": "17O", "quadrupole_coupling_size_MHz": 1.75, "highest_NQR_line_MHz": 0.503}, "O5": {"Vzz_1e21_V_per_m2": 2.88, "asymmetry": 0.39, "Vzz_axis": "along b", "isotope": "17O", "quadrupole_coupling_size_MHz": 1.78, "highest_NQR_line_MHz": 0.52}, "O6": {"Vzz_1e21_V_per_m2": 2.88, "asymmetry": 0.41, "Vzz_axis": "along b", "isotope": "17O", "quadrupole_coupling_size_MHz": 1.78, "highest_NQR_line_MHz": 0.519}, "O7": {"Vzz_1e21_V_per_m2": 3.27, "asymmetry": 0.14, "Vzz_axis": "along a (towards a neighbouring W)", "isotope": "17O", "quadrupole_coupling_size_MHz": 2.02, "highest_NQR_line_MHz": 0.604}, "O8": {"Vzz_1e21_V_per_m2": 2.47, "asymmetry": 0.48, "Vzz_axis": "at 12° to its shortest bond (to Mo)", "isotope": "17O", "quadrupole_coupling_size_MHz": 1.53, "highest_NQR_line_MHz": 0.441}, "O9": {"Vzz_1e21_V_per_m2": 2.88, "asymmetry": 0.38, "Vzz_axis": "at 14° to its shortest bond (to W)", "isotope": "17O", "quadrupole_coupling_size_MHz": 1.78, "highest_NQR_line_MHz": 0.52}, "O10": {"Vzz_1e21_V_per_m2": 2.88, "asymmetry": 0.38, "Vzz_axis": "at 14° to its shortest bond (to W)", "isotope": "17O", "quadrupole_coupling_size_MHz": 1.78, "highest_NQR_line_MHz": 0.52}, "O11": {"Vzz_1e21_V_per_m2": 2.9, "asymmetry": 0.35, "Vzz_axis": "at 14° to its shortest bond (to W)", "isotope": "17O", "quadrupole_coupling_size_MHz": 1.8, "highest_NQR_line_MHz": 0.527}, "O12": {"Vzz_1e21_V_per_m2": 3.25, "asymmetry": 0.15, "Vzz_axis": "along a (towards a neighbouring W)", "isotope": "17O", "quadrupole_coupling_size_MHz": 2.01, "highest_NQR_line_MHz": 0.6}, "O13": {"Vzz_1e21_V_per_m2": 3.26, "asymmetry": 0.15, "Vzz_axis": "along a (towards a neighbouring W)", "isotope": "17O", "quadrupole_coupling_size_MHz": 2.02, "highest_NQR_line_MHz": 0.603}}}, "ground_state": {"method": "r²SCAN", "program": "dft", "energy_above_hull_meV_per_atom": 53, "magnetic_order": "none"}, "notes_on_the_results": {"notes": ["By Löwdin's projections, O1's p orbital along the axis of Vzz holds 1.58 electrons, and the two across it 1.65 each on average; O13's p orbital along the axis of Vzz holds 1.58 electrons, and the two across it 1.65 each on average; O7's p orbital along the axis of Vzz holds 1.58 electrons, and the two across it 1.65 each on average. These counts move charge from anions to cations, so they compare only between sites with like neighbours, and to about 0.03 electron. In our tests an imbalance of under 0.2 electron followed the gradient poorly.", "Where the asymmetry is near 1, Vzz's sign and axis say little.", "The remaining notes are on the crystal's structure and ground state.", "At its size, the gap in r²SCAN is typically 20 to 40% too narrow, by our tests, and can be under half the real one."]}, "run_times": {"this_property": ["r²SCAN single point with electric field gradients (48 atoms, 56 k-points): 19 s on 16 vCPUs (AMD EPYC).", "r²SCAN single point (48 atoms, 56 k-points): 37 s on 16 vCPUs (AMD EPYC).", "Together these used 15 vCPU-minutes."]}}